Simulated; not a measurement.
{"formula": "KAgCrBr6", "space_group": "P312", "property": "electric field gradients and quadrupole couplings", "method": {"name": "r²SCAN+U+rVV10 (U = 1 eV on Cr)", "program": "dft", "known_error": "In our tests on 74 crystals, none a known magnet or with a U, 83 quadrupole couplings lay typically 10% from the measured ones, but small ones can be far off, and in four salts with nearly degenerate d orbitals Fe's Mössbauer splittings were mostly 1.6 to 3 times too large."}, "notes": ["The gradients are for atoms at rest. Vzz is the tensor's principal value of largest size. A coupling is the size of eQVzz/h, for the isotope's tabulated quadrupole moment Q (Stone, IAEA, INDC(NDS)-0833, 2021).", "The gradients are those of the magnetic state, whose order, uneven filling of the orbitals or slight distortion can give a site a gradient or an asymmetry that the structure's symmetry forbids. Where it makes a site's atoms differ, the largest is given. An NQR line leaves out the hyperfine field of that order, which would split it.", "The remaining notes are on the crystal's structure and ground state.", "r²SCAN+U+rVV10 can choose the wrong magnetic order, or give one to a crystal that really has none."], "caution": "Some of these results are doubtful; see the notes after them.", "structure": {"cell": {"a": 6.847, "c": 6.838}, "sites": [["K", "1a", 0, 0, 0], ["Ag", "1d", "1/3", "2/3", 0.5], ["Cr", "1f", "2/3", "1/3", 0.5], ["Br", "6l", 0.3843, 0.0244, 0.7171]], "relaxed_in": "r²SCAN+U+rVV10 (U = 1 eV on Cr)", "starting_structure": "a calculated one from the Alexandria database"}, "values": {"sites": {"K": {"Vzz_1e21_V_per_m2": -0.72, "asymmetry": 0.0, "isotope": "39K", "quadrupole_coupling_size_MHz": 1.05, "highest_NQR_line_MHz": 0.523}, "Ag": {"Vzz_1e21_V_per_m2": 0.0}, "Cr": {"Vzz_1e21_V_per_m2": 0.02}, "Br": {"Vzz_1e21_V_per_m2": -24.6, "asymmetry": 0.57, "Vzz_axis": "at 89° to its shortest bond (to Cr)", "isotope": "79Br", "quadrupole_coupling_size_MHz": 183, "highest_NQR_line_MHz": 96.5}}}, "ground_state": {"method": "r²SCAN+U+rVV10", "program": "dft", "energy_above_hull_meV_per_atom": 81, "magnetic_order": "ferrimagnetic"}, "notes_on_the_results": {"notes": ["By Löwdin's projections, Br's p orbital along the axis of Vzz holds 1.95 electrons, and the two across it 1.75 each on average. These counts move charge from anions to cations, so they compare only between sites with like neighbours, and to about 0.03 electron. In our tests such counts followed large changes of a gradient, but not always those of about 10%.", "At Ag, Vzz is under 0.005 in size, and is counted as zero.", "At K and Cr, a coarser mesh of k-points may change the gradient by up to a quarter, or by 0.04 × 10²¹ V/m² where it is small.", "At Cr the asymmetry comes out as 0.00, and 53Cr's coupling and highest NQR line as 0.064 and 0.032 MHz. Only Vzz is given as a value, and it shows only that the gradient is near zero, since in a metal so small a one may be mostly the k-mesh's noise.", "The remaining notes are on the crystal's structure and ground state.", "The electrons with a U may settle in several states, and this is the lowest that a search found in this cell.", "The crystal comes out as a metal with its U, which suits insulators: a U favours moments, and an order of charges or orbitals that would open a gap can be missed."]}, "run_times": {"this_property": ["r²SCAN+U+rVV10 single point with electric field gradients, 2 runs (9 atoms, spin-polarised): 61 s (1,452 k-points) and 99 s (10×10×10 k-mesh) on 16 vCPUs.", "r²SCAN+U+rVV10 single point (9 atoms, 8×8×8 k-mesh, spin-polarised): 51 s on 16 vCPUs (Intel Xeon).", "Together these used 56 vCPU-minutes."]}}